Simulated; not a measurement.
{"formula": "InTaO4", "space_group": "I4_1md", "property": "piezoelectric response", "method": {"name": "r²SCAN, from the Berry phases and stresses of strained cells, the Born charges and the vibrations at Γ, at 0 K", "program": "dft", "known_error": "In our tests of r²SCAN on three crystals like wurtzite, d₃₃ was 2 to 20% from the measured one, and a soft crystal's coefficients, or those whose electrons' and atoms' parts largely cancel, can be much further off."}, "notes": ["The coefficients are the independent ones of one domain, in Voigt's notation, with x along a and y in the plane of a and b. e is for a held strain, and d for a free crystal. Both change sign in the inverted crystal.", "The values leave out spin–orbit coupling.", "The remaining notes are on the crystal's structure and ground state.", "In a wide-gap oxide of Ti, V, Nb, Ta, Mo or W, the gap in r²SCAN is typically 0 to 15% below the measured edge of absorption, by our tests."], "caution": "Some of these results are doubtful; see the notes after them.", "values": {"largest_longitudinal_e_C_per_m2": 0.53, "largest_longitudinal_d_pC_per_N": 1.3, "largest_shear_d_pC_per_N": 1.5, "size_of_hydrostatic_d_pC_per_N": 1.4, "largest_longitudinal_g_mV_m_per_N": 7.3, "largest_thickness_coupling_k2_percent": 0.4, "largest_shear_thickness_coupling_k2_percent": 0.1, "largest_clamped_film_e31f_C_per_m2": 0.29, "largest_harvesting_figure_GPa": 0.25, "e_C_per_m2": {"e15": 0.12, "e31": -0.24, "e33": -0.53}, "d_pC_per_N": {"d15": 1.5, "d31": -0.1, "d33": -1.3}, "elastic_constants_GPa": {"C11": 427, "C12": 29.1, "C13": 155, "C33": 397, "C44": 85.3, "C66": 26.3}}, "structure": {"cell": {"a": 6.779, "c": 6.429}, "sites": [["In", "4a", 0, 0, 0], ["Ta", "4a", 0, 0, 0.4913], ["O", "8b", 0, 0.1941, 0.2743], ["O", "8b", 0, 0.1989, 0.7317]], "relaxed_in": "r²SCAN", "starting_structure": "a calculated one from the Alexandria database"}, "ground_state": {"method": "r²SCAN", "program": "dft", "energy_above_hull_meV_per_atom": 64, "magnetic_order": "none"}, "notes_on_the_results": {"notes": ["The longitudinal e is largest in size along c, at −0.53 C/m². Of that, −0.10 comes from the electrons with the atoms held, and −0.43 from the atoms' shifts, to which the vibration at 331 cm⁻¹ (78% O and 22% Ta, by kinetic energy) gives −0.33.", "A plate's most nearly longitudinal thickness vibration has a coupling k² of up to 0.4%, with the plate's normal along c. Along it, the static permittivity with the cell held is 19.6, and the stiffness against stretching is 397 GPa. A shear thickness vibration's k² is up to 0.1%, with the normal along (x, y, z) = (0.50, 0.00, 0.86). Its motion is along (x, y, z) = (0.89, 0.00, −0.46), with an e of 0.12 C/m² in size and a stiffness at zero field of 118 GPa. The static permittivity along that normal is 26.5.", "In a film that its substrate holds in the plane, the transverse coefficient e₃₁,f, which is the charge on its faces for a stretch in the plane, is up to 0.29 C/m² in size, with the film's normal along any direction 57° from c. With that normal, e₃₁,f is −0.29 C/m² for a stretch along (x, y, z) = (−0.54, 0.00, 0.84) if the normal lies between x and z, against −0.10 for one across that. Of the −0.29, −0.11 comes from the electrons with the atoms held, and −0.18 from the atoms' shifts, to which the vibration at 185 cm⁻¹ (59% O, 31% In and 10% Ta, by kinetic energy) gives −0.65. The harvesting figure e₃₁,f²/ε is up to 0.25 GPa, with the normal along (x, y, z) = (0.80, 0.00, 0.61), where the film's relative permittivity is 36.7.", "In size, the largest longitudinal d is 1.3 pC/N, along c. The largest voltage coefficient g of a plate with electrodes on its faces, which is d over the free crystal's permittivity, both along its normal, is 7.3 mV m/N, along c. The largest shear coefficient of any cut is 1.5 pC/N in size, with the field along any direction normal to c, and the shear in a plane that contains the field. The hydrostatic coefficient, which is the polarisation that an equal pressure on all sides gives, is 1.4 pC/N in size. For a field along the polar axis, in whichever sense gives the larger result, the least of the three principal strain coefficients is 0.1 pC/N. That is no further from zero than its error of 0.8 pC/N, so its sign isn't settled.", "The remaining notes are on the crystal's structure and ground state.", "The crystal lies 64 meV per atom above another structure of this formula, a measured one (COD 4329321) in space group P2/c."]}, "run_times": {"this_property": ["r²SCAN DFPT Γ-point phonons, permittivity and Born charges with their ground state (12 atoms, 4×4×4 k-mesh, further k-points of its own for the field's response): 28 s on 16 vCPUs (Intel Xeon).", "r²SCAN single point with Berry-phase polarisation, 5 runs (12 atoms, 5×5×5 k-mesh): 18 to 30 s each on 4 vCPUs (Intel Xeon), summing to 2.0 min.", "Together these used 16 vCPU-minutes."]}}